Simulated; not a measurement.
{"formula": "Na2Ti3O7", "space_group": "P2_1/m", "property": "Raman spectrum", "method": {"name": "harmonic modes at Γ, from force constants, Born charges and Raman tensors by perturbation theory in r²SCAN, with Placzek's formula for a powder's areas at 532 nm and 300 K, off resonance", "program": "The DFT code, with our own scripts for the modes, their symmetries and their areas", "known_error": "In our tests on 40 insulators, half of 110 measured Raman lines were met within 1.4%, and nine in ten within 7%; the line of largest area was the one that is measured strongest in 8 of 10 crystals (whose spectra we took from memory), and no efficiency was set against a measured one."}, "notes": ["Strongest means of largest area. Widths aren't calculated, and a narrow line may stand taller.", "Only a few kinds of bond are examined in naming a mode's motion, so it may also stretch others.", "The remaining notes are on the crystal's structure and ground state.", "In a wide-gap oxide of Ti, V, Nb, Ta, Mo or W, the gap in r²SCAN is typically 0 to 15% below the measured edge of absorption, by our tests."], "structure": {"cell": {"a": 8.553, "b": 3.785, "c": 9.135, "beta": 101.77}, "sites": [["Na", "2e", -0.001, 0.25, 0.1583], ["Na", "2e", 0.1818, 0.25, 0.5872], ["Ti", "2e", 0.5309, 0.25, 0.28], ["Ti", "2e", 0.6474, 0.25, 0.9851], ["Ti", "2e", 0.7496, 0.25, 0.676], ["O", "2e", 0.3034, 0.25, 0.3169], ["O", "2e", 0.415, 0.25, 0.0436], ["O", "2e", 0.5152, 0.25, 0.7534], ["O", "2e", 0.6497, 0.25, 0.4625], ["O", "2e", 0.7188, 0.25, 0.1878], ["O", "2e", 0.8255, 0.25, 0.909], ["O", "2e", 0.9446, 0.25, 0.6536]], "relaxed_in": "r²SCAN", "starting_structure": "a measured one from the Crystallography Open Database"}, "values": {"lines_allowed_by_symmetry": 36, "strongest_line_cm-1": 842, "strongest_line_percent_of_area": 15, "strongest_line_efficiency_1e-9_per_cm_per_sr": 280, "total_efficiency_1e-9_per_cm_per_sr": 1900, "lines": [{"frequency_cm-1": 69, "symmetry": "Ag", "area_percent_of_strongest": 60, "kinetic_energy_and_motion": "Na 91%"}, {"frequency_cm-1": 101, "symmetry": "Bg", "area_percent_of_strongest": 2, "kinetic_energy_and_motion": "Na 37%, Ti 33%, O 29%"}, {"frequency_cm-1": 112, "symmetry": "Ag", "area_percent_of_strongest": 8, "kinetic_energy_and_motion": "Ti 61%, Na 23%, O 16%"}, {"frequency_cm-1": 119, "symmetry": "Bg", "area_percent_of_strongest": 6, "kinetic_energy_and_motion": "Na 81%"}, {"frequency_cm-1": 139, "symmetry": "Ag", "area_percent_of_strongest": 5, "kinetic_energy_and_motion": "Na 71%, Ti 20%"}, {"frequency_cm-1": 154, "symmetry": "Ag", "area_percent_of_strongest": 3, "kinetic_energy_and_motion": "O 54%, Ti 32%"}, {"frequency_cm-1": 155, "symmetry": "Bg", "area_percent_of_strongest": 3, "kinetic_energy_and_motion": "Na 67%, O 17%, Ti 15%"}, {"frequency_cm-1": 170, "symmetry": "Ag", "area_percent_of_strongest": 2, "kinetic_energy_and_motion": "Ti 36%, Na 34%, O 30%"}, {"frequency_cm-1": 173, "symmetry": "Bg", "area_percent_of_strongest": 5, "kinetic_energy_and_motion": "Ti 73%, O 24%"}, {"frequency_cm-1": 196, "symmetry": "Bg", "area_percent_of_strongest": 22, "kinetic_energy_and_motion": "Ti 61%, O 38%"}, {"frequency_cm-1": 217, "symmetry": "Ag", "area_percent_of_strongest": "<1", "kinetic_energy_and_motion": "Na 56%, O 37%"}, {"frequency_cm-1": 223, "symmetry": "Bg", "area_percent_of_strongest": 2, "kinetic_energy_and_motion": "O 83%"}, {"frequency_cm-1": 230, "symmetry": "Ag", "area_percent_of_strongest": 9, "kinetic_energy_and_motion": "Ti 43%, Na 37%, O 19%"}, {"frequency_cm-1": 232, "symmetry": "Ag", "area_percent_of_strongest": 13, "kinetic_energy_and_motion": "O 61%, Na 21%, Ti 18%"}, {"frequency_cm-1": 254, "symmetry": "Bg", "area_percent_of_strongest": 19, "kinetic_energy_and_motion": "O 63%, Ti 37%"}, {"frequency_cm-1": 256, "symmetry": "Ag", "area_percent_of_strongest": 6, "kinetic_energy_and_motion": "Ti 34%, O 34%, Na 33%"}, {"frequency_cm-1": 282, "symmetry": "Ag", "area_percent_of_strongest": 17, "kinetic_energy_and_motion": "Ti 52%, O 44%"}, {"frequency_cm-1": 284, "symmetry": "Bg", "area_percent_of_strongest": 31, "kinetic_energy_and_motion": "O 83%, Ti 15%"}, {"frequency_cm-1": 294, "symmetry": "Ag", "area_percent_of_strongest": 4, "kinetic_energy_and_motion": "O 71%, Ti 28%"}, {"frequency_cm-1": 299, "symmetry": "Bg", "area_percent_of_strongest": 63, "kinetic_energy_and_motion": "O 70%, Ti 29%"}, {"frequency_cm-1": 315, "symmetry": "Ag", "area_percent_of_strongest": 6, "kinetic_energy_and_motion": "O 55%, Ti 37%"}, {"frequency_cm-1": 342, "symmetry": "Ag", "area_percent_of_strongest": 16, "kinetic_energy_and_motion": "O 52%, Ti 47%"}, {"frequency_cm-1": 350, "symmetry": "Ag", "area_percent_of_strongest": 24, "kinetic_energy_and_motion": "O 86%"}, {"frequency_cm-1": 383, "symmetry": "Ag", "area_percent_of_strongest": 17, "kinetic_energy_and_motion": "O 84%, Ti 15%"}, {"frequency_cm-1": 396, "symmetry": "Ag", "area_percent_of_strongest": 7, "kinetic_energy_and_motion": "O 94%"}, {"frequency_cm-1": 445, "symmetry": "Ag", "area_percent_of_strongest": 32, "kinetic_energy_and_motion": "O 89%"}, {"frequency_cm-1": 470, "symmetry": "Bg", "area_percent_of_strongest": 36, "kinetic_energy_and_motion": "O 89%; stretches Ti–O"}, {"frequency_cm-1": 481, "symmetry": "Ag", "area_percent_of_strongest": 4, "kinetic_energy_and_motion": "O 90%"}, {"frequency_cm-1": 497, "symmetry": "Ag", "area_percent_of_strongest": 4, "kinetic_energy_and_motion": "O 85%"}, {"frequency_cm-1": 574, "symmetry": "Bg", "area_percent_of_strongest": 11, "kinetic_energy_and_motion": "O 97%; stretches Ti–O"}, {"frequency_cm-1": 575, "symmetry": "Ag", "area_percent_of_strongest": 3, "kinetic_energy_and_motion": "O 72%, Ti 27%; stretches Ti–O"}, {"frequency_cm-1": 642, "symmetry": "Bg", "area_percent_of_strongest": 51, "kinetic_energy_and_motion": "O 99%; stretches Ti–O"}, {"frequency_cm-1": 685, "symmetry": "Ag", "area_percent_of_strongest": 10, "kinetic_energy_and_motion": "O 69%, Ti 31%; stretches Ti–O"}, {"frequency_cm-1": 743, "symmetry": "Ag", "area_percent_of_strongest": 5, "kinetic_energy_and_motion": "O 89%; stretches Ti–O"}, {"frequency_cm-1": 842, "symmetry": "Ag", "area_percent_of_strongest": 100, "kinetic_energy_and_motion": "O 80%, Ti 20%; stretches Ti–O"}, {"frequency_cm-1": 887, "symmetry": "Ag", "area_percent_of_strongest": 60, "kinetic_energy_and_motion": "O 77%, Ti 23%; stretches Ti–O"}], "optical_modes_by_where_symmetry_allows_them": {"Raman": "24Ag + 12Bg", "infrared": "11Au + 22Bu"}, "mean_electronic_permittivity": 4.18}, "ground_state": {"method": "r²SCAN", "program": "dft", "energy_above_hull_meV_per_atom": 8, "magnetic_order": "none"}, "notes_on_the_results": {"notes": ["In the vibration at 842 cm⁻¹, with the largest move of an atom taken as 0.1 Å, the first-order changes of length include −0.10 to +0.13 Å for Ti–O (1.72 to 2.04 Å long, and changing most at 1.77) and −0.04 to 0.00 Å for Na–O (2.23 to 2.57 Å long, and changing most at 2.57).", "For the three strongest lines, the sites with at least 15% of the kinetic energy are: O4 (51%) and O6 (22%) in the Ag line at 842 cm⁻¹; O4 (54%) and Ti3 (17%) in the Bg line at 299 cm⁻¹; Na2 (88%) in the Ag line at 69 cm⁻¹. An element's sites are numbered in the structure's order.", "A separate calculation of its harmonic spectrum, by frozen waves, found no imaginary mode at its own wavevectors."]}, "run_times": {"this_property": ["r²SCAN DFPT Γ-point phonons, permittivity and Born charges with their ground state (24 atoms, 36 k-points, further k-points of its own for the field's response): 43 s on 16 vCPUs (AMD EPYC).", "r²SCAN DFPT Γ-point phonons with their ground state (24 atoms, 120 k-points): 1.7 min on 16 vCPUs (AMD EPYC).", "r²SCAN DFPT Raman tensors and χ⁽²⁾ with their ground state (24 atoms, 16 k-points, 45-point k-mesh for the density and further k-points of its own for the field's response): 2.0 min on 16 vCPUs (Intel Xeon).", "Together these used 72 vCPU-minutes."]}}